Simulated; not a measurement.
{"material": "amorphous Hf₈₃Al₁₂Zr₅ oxide", "family": "amorphous high-κ oxides", "design": {"base": "Hf", "second": "Al", "second_percent": 12, "third": "Zr", "third_percent": 5, "fourth": null, "fourth_percent": 0, "nitrogen": 0}, "nominal_atomic_percent": {"Al": 4.08, "Hf": 28.23, "O": 65.99, "Zr": 1.7}, "method": "One cell of this glass, which learned potentials quenched from the melt and DFT then relaxed. One cell's values scatter about the glass's. Springs kept the hot anions from pairing. So fast a quench leaves more disorder than a real glass has, and the composition may really crystallise or unmix. VASP then calculated the cells in r²SCAN+rVV10 at one k-point, without spin. A cell counts as relaxed if no force is over 0.15 eV/Å. A learned potential proposes how the ions follow a strain or a field, and directions in which it slides are pinned. That can leave one cell's modulus a fifth too high. The moduli are Voigt's averages, an upper bound. Neighbours are counted within 1.32 times the cation's usual distance to its three nearest anions, and their means are over the cations. The mean bond length averages each kind of bond's median. The formation energy is from the elements' crystals and molecules, whose runs had their own cutoff and k-meshes, with no correction. The electrons' responses are plain r²SCAN's. The spectrum is of independent electrons on a finer mesh, with the empty bands raised by HSE06's shift. Tauc's line is fitted where α is 30,000 to 200,000 per cm, and no gap is given where it ends well below the cells' lowest transitions. The index is at 633 nm, from ε∞ in a finite field, with that spectrum's dispersion.", "check_against_measurements": {"summary": "Against measurements on dense films and bulk glasses of oxides and oxynitrides, this method's mean error, and its root-mean-square error in a change, were: density 1% low and 5% (45 cases); Young's modulus 18% low and 21% (29 cases); index 1% high and 3% (34 cases); dielectric constant κ 3% low and 37% (76 cases); Tauc gap 13% low and 23% (31 cases, and 1 with no value). Over amorphous materials of all sorts, they were 1% high and 2% for 50 bond lengths, and 1% high and 13% for 53 coordination numbers. No formation energy or thermal conductivity was compared.", "properties": {"density": {"bar": "met", "least_change_taken_as_resolved": "12%"}, "Young's modulus": {"bar": "missed, with an error in a change of 21% (23% among films), against a bar of 11% and 64% for predicting no change", "least_change_taken_as_resolved": "26%"}, "refractive index": {"bar": "missed, with an error in a change of 4.1% among films, against a bar of 3.5% and 19% for predicting no change", "least_change_taken_as_resolved": "7%"}, "dielectric constant κ": {"bar": "missed, with an error in a change of 37% (45% among films), against a bar of 15% and 90% for predicting no change", "least_change_taken_as_resolved": "57%"}, "Tauc gap": {"bar": "missed, with an error in a change of 23%, against a bar of 9% and 39% for predicting no change", "least_change_taken_as_resolved": "26%"}, "mean bond length": {"bar": "missed, with an error in a change of 2.7% among films, against a bar of 2% and 22% for predicting no change", "least_change_taken_as_resolved": "4%"}, "mean coordination number": {"bar": "missed, with an error in a change of 13% (15% among films), against a bar of 10% and 69% for predicting no change", "least_change_taken_as_resolved": "17%"}}}, "atoms_in_the_cell": {"Al": 4, "Hf": 28, "O": 66, "Zr": 2}, "density_g_per_cm3": 9.057, "youngs_modulus_gpa": 162.306, "mean_coordination": 6.618, "mean_bond_length_angstrom": 2.096, "formation_energy_ev_per_atom": -3.686, "static_dielectric_constant": 20.171, "refractive_index": 2.096, "tauc_gap_ev": 5.623, "bulk_modulus_gpa": 158.86, "shear_modulus_gpa": 61.03, "electronic_dielectric_constant": 4.269, "hse06_gap_between_levels_at_gamma_ev": 5.545, "failures": [], "structure_from_the_learned_potential": {"cubic_cell_side_angstrom": 10.542, "positions_angstrom": {"Al": [[4.938, 5.1, 7.154], [0.513, 7.327, 7.463], [9.83, 3.676, 3.715], [0.059, 2.049, 5.592]], "Hf": [[4.833, 7.136, 4.184], [9.085, 9.657, 6.112], [4.465, 2.319, 0.893], [1.73, 7.919, 0.313], [2.183, 10.513, 6.476], [8.031, 3.643, 6.421], [3.187, 10.092, 2.602], [10.419, 3.344, 8.947], [3.895, 2.17, 4.936], [7.921, 1.032, 8.45], [8.374, 1.646, 1.2], [6.764, 1.998, 4.008], [2.822, 5.261, 2.754], [1.794, 0.382, 10.027], [1.011, 2.511, 1.927], [1.836, 4.422, 6.011], [8.987, 8.73, 9.956], [5.417, 6.768, 9.761], [7.23, 4.059, 9.659], [10.121, 5.635, 1.53], [8.059, 6.764, 7.594], [2.522, 5.134, 9.953], [10.004, 9.117, 2.43], [3.208, 2.44, 8.124], [4.712, 9.859, 9.711], [5.74, 10.012, 6.48], [6.868, 5.166, 2.196], [6.418, 9.41, 1.984]], "O": [[3.635, 6.698, 0.222], [1.691, 6.286, 6.564], [9.611, 3.167, 1.845], [3.781, 1.206, 9.74], [1.91, 2.268, 6.049], [0.471, 2.186, 3.818], [5.041, 0.25, 1.223], [9.727, 7.28, 8.611], [2.812, 0.459, 4.392], [9.575, 2.291, 7.254], [6.856, 7.103, 3.307], [4.036, 1.06, 6.819], [0.775, 4.513, 2.879], [8.036, 0.131, 10.313], [4.921, 5.464, 2.95], [4.696, 2.284, 3.038], [5.025, 8.245, 8.373], [5.648, 8.461, 0.396], [5.898, 5.135, 0.362], [6.211, 3.339, 5.397], [8.668, 2.58, 4.707], [3.019, 9.641, 8.47], [7.639, 0.516, 6.307], [8.3, 5.214, 0.64], [7.857, 5.594, 5.861], [1.699, 3.979, 8.134], [10.028, 0.563, 1.791], [3.931, 3.736, 6.685], [3.897, 3.62, 9.639], [2.952, 6.948, 3.773], [1.507, 9.048, 2.359], [6.34, 2.479, 0.127], [1.641, 6.151, 1.292], [2.508, 1.143, 1.521], [8.886, 9.117, 4.13], [6.949, 2.832, 7.954], [8.25, 8.75, 1.425], [9.059, 9.851, 8.139], [1.576, 1.154, 8.169], [2.817, 3.73, 1.307], [10.465, 4.053, 5.507], [5.5, 0.654, 4.848], [6.081, 0.131, 8.392], [7.149, 8.404, 6.34], [10.148, 7.113, 3.144], [7.092, 3.219, 2.435], [10.231, 7.578, 0.72], [1.391, 8.733, 6.848], [3.988, 9.004, 5.945], [7.358, 0.568, 2.614], [8.722, 5.124, 3.303], [4.703, 6.415, 6.038], [7.406, 7.523, 9.366], [0.789, 2.132, 10.378], [8.852, 4.704, 8.222], [2.925, 4.005, 4.355], [0.472, 9.493, 10.079], [4.842, 8.952, 3.187], [0.419, 4.757, 10.28], [1.728, 7.072, 8.991], [3.897, 5.882, 8.407], [0.165, 0.269, 5.778], [3.053, 9.438, 0.45], [8.735, 2.557, 9.836], [9.613, 7.536, 6.213], [6.365, 5.429, 8.199]], "Zr": [[3.269, 7.698, 7.385], [8.628, 6.954, 4.407]]}}, "structure_relaxed_by_dft": {"cubic_cell_side_angstrom": 10.517, "positions_angstrom": {"Al": [[4.914, 5.096, 7.148], [0.508, 7.308, 7.455], [9.81, 3.669, 3.7], [0.066, 2.041, 5.57]], "Hf": [[4.816, 7.131, 4.185], [9.06, 9.637, 6.105], [4.465, 2.32, 0.883], [1.736, 7.901, 0.324], [2.185, 10.487, 6.44], [8.014, 3.628, 6.384], [3.196, 10.08, 2.59], [10.395, 3.323, 8.911], [3.889, 2.179, 4.923], [7.882, 1.028, 8.437], [8.362, 1.636, 1.196], [6.737, 1.982, 3.978], [2.823, 5.26, 2.739], [1.792, 0.377, 10.006], [1.018, 2.523, 1.907], [1.828, 4.408, 5.991], [8.97, 8.708, 9.936], [5.406, 6.752, 9.744], [7.207, 4.045, 9.634], [10.093, 5.619, 1.516], [8.043, 6.734, 7.586], [2.504, 5.119, 9.933], [9.99, 9.088, 2.435], [3.208, 2.431, 8.105], [4.709, 9.835, 9.704], [5.719, 9.997, 6.461], [6.847, 5.152, 2.192], [6.415, 9.366, 1.997]], "O": [[3.623, 6.685, 0.246], [1.677, 6.266, 6.554], [9.585, 3.169, 1.837], [3.774, 1.202, 9.725], [1.908, 2.267, 6.039], [0.479, 2.186, 3.804], [5.038, 0.247, 1.232], [9.706, 7.253, 8.606], [2.803, 0.464, 4.382], [9.557, 2.28, 7.221], [6.832, 7.12, 3.282], [4.033, 1.057, 6.796], [0.774, 4.515, 2.875], [7.994, 0.119, 10.296], [4.912, 5.459, 2.952], [4.681, 2.278, 3.023], [5.01, 8.228, 8.363], [5.642, 8.427, 0.412], [5.873, 5.109, 0.365], [6.184, 3.32, 5.378], [8.64, 2.565, 4.667], [3.016, 9.624, 8.463], [7.614, 0.523, 6.294], [8.269, 5.206, 0.629], [7.826, 5.579, 5.839], [1.699, 3.976, 8.117], [10.018, 0.557, 1.769], [3.913, 3.738, 6.666], [3.906, 3.612, 9.612], [2.934, 6.936, 3.778], [1.518, 9.025, 2.352], [6.336, 2.441, 0.089], [1.633, 6.12, 1.275], [2.511, 1.154, 1.514], [8.86, 9.097, 4.126], [6.935, 2.829, 7.921], [8.246, 8.726, 1.421], [9.04, 9.835, 8.127], [1.578, 1.156, 8.148], [2.818, 3.728, 1.295], [10.422, 4.042, 5.497], [5.48, 0.639, 4.819], [6.055, 0.135, 8.371], [7.127, 8.387, 6.32], [10.126, 7.09, 3.146], [7.057, 3.201, 2.393], [10.213, 7.561, 0.728], [1.384, 8.713, 6.846], [3.969, 8.986, 5.925], [7.354, 0.554, 2.616], [8.687, 5.103, 3.293], [4.682, 6.412, 6.038], [7.38, 7.512, 9.336], [0.783, 2.122, 10.347], [8.828, 4.686, 8.189], [2.917, 3.999, 4.335], [0.473, 9.456, 10.037], [4.819, 8.928, 3.185], [0.405, 4.722, 10.265], [1.719, 7.047, 8.98], [3.886, 5.869, 8.405], [0.169, 0.264, 5.757], [3.057, 9.423, 0.453], [8.721, 2.543, 9.81], [9.583, 7.522, 6.212], [6.344, 5.416, 8.183]], "Zr": [[3.256, 7.686, 7.377], [8.598, 6.939, 4.403]]}}, "run_times": ["melt and quench on the learned potential PET-MAD-S 1.6 (with VASP's single points, to correct its pressure), 6 runs (100 atoms): 5,924 to 9,275 s each on 4 vCPUs (AMD EPYC).", "r²SCAN+rVV10 relaxation in VASP, 6 runs (100 atoms): 446 to 1,217 s each on 16 vCPUs (AMD EPYC).", "r²SCAN response to a field in VASP, 4 runs (100 atoms): 1,337 to 2,215 s each on 16 vCPUs (AMD EPYC).", "r²SCAN+rVV10 force constants in VASP, 4 runs (100 atoms): 475 to 715 s each on 16 vCPUs (AMD EPYC, Intel Xeon).", "r²SCAN+rVV10 elastic constants in VASP, 6 runs (100 atoms): 995 to 2,083 s each on 16 vCPUs (AMD EPYC).", "HSE06 levels in VASP, 4 runs (100 atoms): 259 to 442 s each on 16 vCPUs (AMD EPYC, Intel Xeon).", "r²SCAN optical spectrum in VASP, 4 runs (100 atoms): 622 to 875 s each on 16 vCPUs (AMD EPYC, Intel Xeon)."]}